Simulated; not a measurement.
{"formula": "La2CuIn3", "space_group": "Pmm2", "property": "electric field gradients and quadrupole couplings", "method": {"name": "r²SCAN", "program": "dft", "known_error": "In our tests on 74 crystals, none a known magnet or with a U, 83 quadrupole couplings lay typically 10% from the measured ones, but small ones can be far off, and in four salts with nearly degenerate d orbitals Fe's Mössbauer splittings were mostly 1.6 to 3 times too large."}, "notes": ["The gradients are for atoms at rest. Vzz is the tensor's principal value of largest size. A coupling is the size of eQVzz/h, for the isotope's tabulated quadrupole moment Q (Stone, IAEA, INDC(NDS)-0833, 2021). A site's number counts its element's sites in the structure's order.", "Spin–orbit coupling is left out, which can move the gradients at and beside In. In our tests it moved some heavy elements' by next to nothing, and Bi's in Bi₂Se₃ by over half.", "The gradients are those of the magnetic state, whose order, uneven filling of the orbitals or slight distortion can give a site a gradient or an asymmetry that the structure's symmetry forbids. Where it makes a site's atoms differ, the largest is given. An NQR line leaves out the hyperfine field of that order, which would split it."], "caution": "The crystal's structure or ground state is in some doubt; see the notes after the results.", "structure": {"cell": {"a": 3.978, "b": 4.818, "c": 8.38}, "sites": [["La", "1a", 0, 0, 0], ["La", "1b", 0, 0.5, 0.4822], ["Cu", "1c", 0.5, 0, 0.3168], ["In", "1c", 0.5, 0, 0.6373], ["In", "1d", 0.5, 0.5, 0.1704], ["In", "1d", 0.5, 0.5, 0.8244]], "relaxed_in": "r²SCAN", "starting_structure": "a calculated one from the Alexandria database"}, "values": {"sites": {"La1": {"Vzz_1e21_V_per_m2": 2.38, "asymmetry": 0.39, "isotope": "139La", "quadrupole_coupling_size_MHz": 11.9, "highest_NQR_line_MHz": 2.51}, "La2": {"Vzz_1e21_V_per_m2": -3.47, "asymmetry": 0.8, "isotope": "139La", "quadrupole_coupling_size_MHz": 17.3, "highest_NQR_line_MHz": 3.45}, "Cu": {"Vzz_1e21_V_per_m2": 7.08, "asymmetry": 0.16, "Vzz_axis": "along a", "isotope": "63Cu", "quadrupole_coupling_size_MHz": 37.7, "highest_NQR_line_MHz": 18.9}, "In1": {"Vzz_1e21_V_per_m2": 8.71, "asymmetry": 0.59, "isotope": "115In", "quadrupole_coupling_size_MHz": 163, "highest_NQR_line_MHz": 26.3}, "In2": {"Vzz_1e21_V_per_m2": -10.9, "asymmetry": 0.78, "isotope": "115In", "quadrupole_coupling_size_MHz": 203, "highest_NQR_line_MHz": 32.1}, "In3": {"Vzz_1e21_V_per_m2": 7.21, "asymmetry": 0.2, "isotope": "115In", "quadrupole_coupling_size_MHz": 135, "highest_NQR_line_MHz": 22.3}}}, "ground_state": {"method": "r²SCAN", "program": "dft", "energy_above_hull_meV_per_atom": 28, "magnetic_order": "ferromagnetic", "kind_of_order_is_decided_in_this_method": false}, "notes_on_the_results": {"notes": ["By Löwdin's projections, Cu's d orbitals hold 9.74 electrons, and dxy + dx²−y² − (dxz + dyz)/2 − dz² is −0.03, with z along the axis of Vzz. These counts move charge from anions to cations, so they compare only between sites with like neighbours, and to about 0.03 electron. A positive imbalance makes Vzz more positive, but uneven p orbitals, which aren't counted, often outweigh it.", "At La1, La2, In1, In2 and In3, a coarser mesh of k-points may change the gradient by up to a quarter, or by 0.04 × 10²¹ V/m² where it is small.", "The remaining notes are on the crystal's structure and ground state.", "The magnetic order is undecided, since the lowest states are too close to rank with confidence. DFT often gives a metal weak moments that the real one lacks, so this one's may not be real."]}, "run_times": {"this_property": ["r²SCAN single point with electric field gradients, 2 runs (6 atoms, spin-polarised): 86 s (1,120 k-points) and 2.0 min (2,352 k-points) on 16 vCPUs (AMD EPYC).", "r²SCAN single point (6 atoms, 550 k-points, spin-polarised): 2.1 min on 4 vCPUs (AMD EPYC).", "Together these used 63 vCPU-minutes."]}}